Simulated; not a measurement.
{"formula": "RbAgH2Br4", "space_group": "I222", "property": "orbital make-up of the electronic states", "method": {"name": "r²SCAN+rVV10, with Löwdin's projections of the states", "program": "our DFT code", "known_error": "In our tests on 61 crystals, our DFT code and VASP agreed within 0.05 eV on a centre and 1 point on a share nine times in ten, but another choice of orbitals often changes a share by 10 to 60% of itself, and typically moves a centre by 0.1 eV, or by 0.3 for an early metal's d and 0.7 for a metal's p."}, "notes": ["Our DFT code projects the states on free atoms' orbitals, made orthogonal by Löwdin's method, and our own script averages over energy, so counts and shares are approximate.", "A shell's centre is the mean energy of the middle 80% of its filled states, over all its element's atoms, and its marks are the means around their 10% and 90% points. Its count includes its share of the bonds, so a formally empty shell has one too.", "Energies are from the valence-band top, and states are counted down to −12 eV, or −17 for Rb 4p and Br 4p. A shell may have gaps between its marks, so its centre is a mean and needn't be a level. Weight in a distant band can pull a mark far out, and the centre too.", "The shares of the highest filled and the lowest empty state are means over any states that are degenerate with them. Those within 0.3 eV can differ, since a flatter band nearby can outweigh that state.", "These states are calculated without spin–orbit coupling, which would split Br 4p and Rb 4p.", "The remaining notes are on the crystal's structure and ground state.", "r²SCAN+rVV10 puts Cu's and Ag's filled d levels too high, so such a compound's gap is typically 1 to 2 eV too narrow, and can close."], "caution": "Some of these results are doubtful; see the notes after them.", "structure": {"cell": {"a": 6.295, "b": 7.946, "c": 8.5}, "sites": [["Rb", "2a", 0, 0, 0], ["Ag", "2c", 0, 0, 0.5], ["H", "4j", 0, 0.5, 0.1803], ["Br", "8k", 0.2014, 0.3563, 0.8109]], "relaxed_in": "r²SCAN+rVV10", "starting_structure": "a calculated one from the Alexandria database"}, "values": {"filled_shells": {"Rb 4p": {"electrons_per_atom": 6.0, "centre_eV": -9.61, "lower_mark_eV": -9.7, "upper_mark_eV": -9.6}, "Ag 4d": {"electrons_per_atom": 9.9, "centre_eV": -1.94, "lower_mark_eV": -3.0, "upper_mark_eV": -0.5}, "H 1s": {"electrons_per_atom": 0.6, "centre_eV": -5.45, "lower_mark_eV": -5.6, "upper_mark_eV": -4.8}, "Br 4p": {"electrons_per_atom": 5.4, "centre_eV": -2.03, "lower_mark_eV": -4.6, "upper_mark_eV": -0.6}}, "shares_within_0.3_eV_of_the_valence_band_top_percent": {"Br 4p": 61, "Ag 4d": 38, "the rest": 1}, "shares_within_0.3_eV_of_the_conduction_band_bottom_percent": {"Br 4p": 10, "H 1s": 4, "Ag 4d": 1, "the rest": 86}, "shares_of_the_highest_filled_state_percent": {"Br 4p": 60, "Ag 4d": 39, "the rest": 1}, "shares_of_the_lowest_empty_state_percent": {"Br 4p": 7, "H 1s": 4, "Ag 4d": 1, "the rest": 89}}, "ground_state": {"method": "r²SCAN+rVV10", "program": "our DFT code", "energy_above_hull_meV_per_atom": 24, "magnetic_order": "none"}, "notes_on_the_results": {"notes": ["The highest energy at which Rb 4p holds most of the states is −9.53 eV, and the next band begins 3.80 eV above that.", "The rest of the states lies in shells that aren't named, such as most elements' outer s, or in no orbital, as between the atoms. At the conduction-band bottom it is so large that the named shells are a poor description. Most metals' empty p shells aren't projected on, so their neighbours' counts and shares take in part of that weight."]}, "run_times": {"this_property": ["Our DFT code, r²SCAN+rVV10 single point with density of states (8 atoms, 5×5×5 k-mesh, 11×11×11 k-mesh for the density of states): 27 s on 16 vCPUs (Intel Xeon)."]}}